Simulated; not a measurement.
{"formula": "CaCl2", "space_group": "Pnnm", "property": "relaxed structure and ground state", "method": {"name": "LAK", "program": "VASP 6.6.1", "in_general": "The crystal is relaxed with density functional theory in VASP, a plane-wave PAW code, using LAK, a meta-GGA functional, with spin. DFT starts from a learned potential's guess (PET-MAD or PET-OMat) where that lies near the starting structure, and from the starting structure too where the guess goes far. A few collinear magnetic orders are tried wherever a moment survives, and the relaxation keeps the starting symmetry unless such an order lowers it. All this is at 0 K, for perfectly ordered crystals, without zero-point energy, spin–orbit coupling, a Hubbard U or long-range dispersion forces. VASP gives the energies, forces and stresses, and our own optimiser moves the atoms and the cell, with the stress corrected for the finite cutoff."}, "values": {"volume_Å3_per_atom": 27.81, "density_g_per_cm3": 2.21, "formation_energy_eV_per_atom": -2.827, "band_gap_eV": 6.15, "least_direct_gap_eV": 6.17, "magnetic_order": "none"}, "structure": {"cell": {"a": 6.202, "b": 6.488, "c": 4.147}, "sites": [["Ca", "2a", 0, 0, 0], ["Cl", "4g", 0.264, 0.3393, 0]], "relaxed_in": "LAK", "starting_structure": "a measured one from the Crystallography Open Database", "before_relaxation": {"space_group": "Pnnm", "cell": {"a": 6.24, "b": 6.43, "c": 4.2}, "sites": [["Ca", "2a", 0, 0, 0], ["Cl", "4g", 0.275, 0.325, 0]]}}, "measured": ["Measured at an unlisted temperature: a = 6.240 Å, b = 6.430 Å and c = 4.200 Å (Zeitschrift für Kristallographie 90, 374, 1935; COD 1011280). Cells that old were often given in kX units, and so may be 0.2% too short. The relaxed volume is 1.0% smaller. In the measured cell, the relaxed fractional coordinates put every atom within 0.12 Å of its measured place."], "notes_on_the_results": {"notes": ["Relaxed CaCl₂: space group Pnnm, 6 atoms in the primitive cell, 27.81 Å³ per atom, 2.21 g/cm³", "Neighbours: Ca has 6 Cl at 2.74 Å [CaCl₆ octahedron, angles 82 to 98°]. Cl has 3 Ca at 2.74 Å.", "Formation energy: −2.827 eV per atom, from fcc Ca (space group Fm-3m) and Cl₂ molecules.", "Magnetism: no moments survive from a start with parallel spins.", "Band gap (LAK): 6.15 eV, indirect, from a point near k = (0.28, 0, 0) to Γ. At their nearest, the two edges' k-points lie 0.28 Å⁻¹ apart. The least direct gap is 6.17 eV, at Γ. Here k is in the reciprocal axes of the conventional cell."]}, "run_times": {"this_calculation": ["VASP, LAK single point, 2 runs (6 atoms): 52 s (24 k-points, spin-polarised, light settings) and 64 s (128 k-points) on 4 vCPUs (AMD EPYC).", "The learned potential PET-OMat, finite-difference Hessian to precondition DFT's relaxation (6 atoms): 10 s on 4 vCPUs (AMD EPYC).", "VASP, LAK relaxation (6 atoms, 24 k-points, 3 steps): 2.0 min on 4 vCPUs (AMD EPYC).", "VASP, LAK single point with band energies (6 atoms, 54 k-points, bands at 106 k-points): 4.8 min on 4 vCPUs (AMD EPYC).", "Together these used 36 vCPU-minutes."]}}